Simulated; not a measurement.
{"formula": "Sc5Mg2Ni2Au", "space_group": "P4/mbm", "property": "Bader charges", "method": {"name": "r²SCAN, with Bader's analysis of the density", "program": "our DFT code", "known_error": "In our tests on over 100 crystals, our DFT code's and VASP's mean charges of an element differed by 0.01 e in the median, and by about 0.3 e at most, in perchlorates, where our DFT code's match a calculation with all the electrons."}, "notes": ["A Bader charge is not an oxidation state: in a salt it's usually smaller, and in an alloy it also counts how the atoms share the space.", "Our own script averages the atoms' charges, and gives any maximum of the density on a bond between two like atoms of a non-metal or metalloid to those atoms.", "Electrons between the atoms, as in an electride, count as an atom's unless the density has a maximum there.", "The values leave out spin–orbit coupling."], "values": {"mean_charges_e": {"Sc": 1.36, "Mg": 0.62, "Ni": -2.85, "Au": -2.35}, "mean_basin_volumes_Å3": {"Sc": 13.4, "Mg": 16.1, "Ni": 33.0, "Au": 35.3}}, "structure": {"cell": {"a": 11.009, "c": 3.31}, "sites": [["Sc", "2c", 0, 0.5, 0.5], ["Sc", "8j", 0.0711, 0.2043, 0.5], ["Mg", "4g", 0.1741, 0.6741, 0], ["Ni", "4g", 0.3697, 0.8697, 0], ["Au", "2a", 0, 0, 0]], "relaxed_in": "r²SCAN", "starting_structure": "a calculated one from the Alexandria database"}, "ground_state": {"method": "r²SCAN", "program": "our DFT code", "energy_above_hull_meV_per_atom": 16, "magnetic_order": "none"}, "run_times": {"this_property": ["Our DFT code, r²SCAN single point with Bader charges (20 atoms, 256 k-points): 51 s on 16 vCPUs (Intel Xeon)."]}}